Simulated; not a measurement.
{"formula": "K2Al(CO3)(PO4)", "space_group": "P2_1/m", "property": "effective masses", "method": {"name": "r²SCAN without spin–orbit coupling or phonons, as the bare bands' conductivity masses, averaged over each edge's carriers at 300 K", "program": "The DFT code and BoltzTraP2 26.3.1", "known_error": "We have no test on bands as narrow as its holes', whose masses depend strongly on the functional, and whose real carriers often hop as small polarons, while in our tests the electrons' masses of 12 semiconductors were 8% off HSE06's."}, "notes": ["A carrier's mass is the harmonic mean over directions.", "The distance to the next band is the least at one k-point, among the states within 0.1 eV of the edge.", "Values are capped at 50 mₑ. A heavier mass is only rough, and the interpolation's noise can make it far too light.", "The remaining notes are on the crystal's structure and ground state.", "The gap in r²SCAN is typically 20 to 30% too narrow, by our tests."], "structure": {"cell": {"a": 5.405, "b": 6.541, "c": 9.537, "beta": 91.32}, "sites": [["K", "4f", 0.2521, 0.0287, 0.2587], ["Al", "2e", 0.2283, 0.25, 0.8586], ["C", "2e", 0.2594, 0.25, 0.6113], ["P", "2e", 0.7338, 0.25, 0.062], ["O", "2e", 0.0506, 0.25, 0.6771], ["O", "2e", 0.2825, 0.25, 0.4829], ["O", "2e", 0.4452, 0.25, 0.7029], ["O", "2e", 0.4656, 0.25, 1], ["O", "2e", 0.9241, 0.25, 0.9436], ["O", "4f", 0.2305, 0.556, 0.849]], "relaxed_in": "r²SCAN", "starting_structure": "a calculated one from the Materials Project"}, "values": {"electron_mass_mₑ": 0.58, "electron_masses_by_direction_mₑ": {"normal to the bc plane": 0.55, "along c": 0.59, "along b": 0.62}, "electron_density_of_states_mass_mₑ": 0.58, "effective_density_of_conduction_states_at_300_K_per_cm3": 1.1e+19, "conduction_bottom_at": "Γ", "distance_to_the_next_conduction_band_eV": 1.14, "hole_mass_mₑ": 18, "hole_masses_by_direction_mₑ": {"along a": 7.8, "along b": 31, "along c": "over 50"}, "hole_density_of_states_mass_mₑ": 17, "effective_density_of_valence_states_at_300_K_per_cm3": 1.8e+21, "valence_top_at": "Γ", "distance_to_the_next_valence_band_eV": 0.0}, "ground_state": {"method": "r²SCAN", "program": "dft", "energy_above_hull_meV_per_atom": 41, "magnetic_order": "none"}, "notes_on_the_results": {"notes": ["Holes, whose edge lies at Γ: 7.78 mₑ along a, 31.1 along b and 120 along c, with a harmonic mean of 17.7. Their density-of-states mass, with all bands and valleys, is 17.3 mₑ. At the edge's own wavevector, the next band lies 0.12 eV lower. Among the states within 0.1 eV of the edge, that vertical distance falls to zero."]}, "run_times": {"this_property": ["r²SCAN single point with band energies, 5 runs (24 atoms, 30 k-points): from 8 s (bands at 57 k-points) to 27 s (bands at 320 k-points) on 16 vCPUs (Intel Xeon), summing to 92 s.", "r²SCAN single point with band energies (24 atoms, 30 k-points, bands at 1 k-point): 16 s on 4 vCPUs (Intel Xeon).", "BoltzTraP2, band interpolation and Boltzmann transport (24 atoms, 5 bands, 412 irreducible k-points): 4 s on 4 vCPUs (AMD EPYC).", "Together these used 26 vCPU-minutes."]}}